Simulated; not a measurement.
{"formula": "SrAu3Ge", "space_group": "P4/nmm", "property": "relaxed structure and formation energy", "method": {"name": "r²SCAN", "program": "dft", "known_error": "On alloys and other crystals with few anions or none in our tests, it missed measured formation enthalpies by 0.05 eV per atom and volumes by 1.5% on average. Its competing phases and elements may have used one too. Put on one zero, their energies agreed within 0.13 meV per atom in nine of ten, but about one magnetic run in fifty ended in another state."}, "notes": ["A learned potential took the relaxation's first steps, and DFT finished it. No distortion of lower symmetry was looked for, except any that an order of spins or orbitals brings, so the crystal may be unstable against one.", "The values with spin–orbit coupling rest on a further run, with no atom moved. All the others leave it out.", "The hull is built from a list of measured and predicted phases of these elements, in the same method. Most of those were relaxed by a learned potential and then loosely by DFT, which in a few left the potential's cell as it was.", "In our tests the cohesive energies of 22 transition metals missed by 0.4 eV per atom on average, and a compound carries its elements' errors in proportion.", "The states at the Fermi level are averaged over about 0.1 eV.", "A label such as Au1 counts that element's sites, in the structure's order.", "The formation energy is relative to fcc Sr (ferromagnetic in r²SCAN, unlike the real metal; the moments lower it by about 8 meV per atom), fcc Au and diamond Ge."], "structure": {"origin_choice": 2, "cell": {"a": 6.306, "c": 5.568}, "sites": [["Sr", "2a", 0.75, 0.25, 0], ["Au", "2c", 0.25, 0.25, 0.1756], ["Au", "4e", 0, 0, 0.5], ["Ge", "2c", 0.25, 0.25, 0.7309]], "relaxed_in": "r²SCAN", "before_relaxation": {"source": "a measured one from the Crystallography Open Database", "space_group": "P4/nmm", "origin_choice": 2, "cell": {"a": 6.274, "c": 5.494}, "sites": [["Sr", "2a", 0.75, 0.25, 0], ["Au", "2c", 0.25, 0.25, 0.1787], ["Au", "4e", 0, 0, 0.5], ["Ge", "2c", 0.25, 0.25, 0.7317]]}}, "values": {"formation_energy_eV_per_atom": -0.556, "energy_above_hull_meV_per_atom": 0, "cohesive_energy_eV_per_atom": 3.74, "band_gap_eV": 0.0, "states_at_fermi_level_per_eV_per_atom": 0.43, "unenhanced_sommerfeld_coefficient_mJ_per_K2_per_mol_of_atoms": 1.01, "density_g_per_cm3": 11.27, "volume_Å3_per_atom": 22.14, "magnetic_order": "none", "formation_energy_with_spin_orbit_eV_per_atom": -0.558, "band_gap_with_spin_orbit_eV": 0.0, "states_at_fermi_level_with_spin_orbit_per_eV_per_atom": 0.42, "dimensions_of_bonding": 3, "is_polar": false, "nearest_neighbours_Å": {"Au–Ge": 2.48, "Sr–Au": 3.3}, "neighbours": {"Sr": "12 Au (4 at 3.30 and 8 at 3.57 Å) and 4 Ge at 3.49 Å", "Au1": "1 Ge at 2.48 Å, 4 Au at 2.87 Å and 4 Sr at 3.30 Å [1 more Ge at 3.09 Å]", "Au2": "2 Ge at 2.57 Å (180° apart), 6 Au (2 at 2.87 and 4 at 3.15 Å) and 4 Sr at 3.57 Å", "Ge": "5 Au (1 at 2.48 and 4 at 2.57 Å) and 4 Sr at 3.49 Å [1 more Au at 3.09 Å]"}, "lowest_mixture_of_other_formulas": [{"formula": "Sr3Au9Ge2", "space_group": "Pnnm", "share_of_atoms": 0.467, "formation_energy_eV_per_atom": -0.573, "structure_is_by_analogy": true}, {"formula": "SrAu2Ge2", "space_group": "I4/mmm", "share_of_atoms": 0.333, "formation_energy_eV_per_atom": -0.514, "structure_is_from": "the Materials Project"}, {"formula": "SrAu5", "space_group": "P6/mmm", "share_of_atoms": 0.2, "formation_energy_eV_per_atom": -0.482, "structure_is_from": "the Materials Project"}], "energy_above_that_mixture_meV_per_atom": -20}, "measured": ["Measured at 295 K: a = 6.274 Å and c = 5.494 Å (Lin and Corbett, Journal of the American Chemical Society, 2012; COD 4117645). The relaxed volume is 2.4% larger. In the measured cell, the relaxed fractional coordinates put every atom within 0.02 Å of its measured place.", "Measured: volume 21.52 Å³/atom (110 K, diffraction).", "Measured: volume 21.61 Å³/atom (173 K, diffraction).", "Measured: volume 21.63 Å³/atom (295 K, diffraction)."], "notes_on_the_results": {"notes": ["Another structure of this formula, one built by analogy with a form of BaAu₃Ge, in space group I4mm, lies 21 meV per atom above the crystal.", "The relaxed crystal is itself among the listed phases, one from the Materials Project, and the Materials Project or the COD lists a sample in its space group.", "No lower state came from starting with parallel spins."]}, "run_times": {"relaxation_and_ground_state": ["r²SCAN single point, 5 runs (10 atoms): from 9 s (144 k-points, light settings) to 19 s (384 k-points) on 4 vCPUs (AMD EPYC), summing to 70 s.", "r²SCAN relaxation (10 atoms, 180 k-points, 5 steps): 6 s on 16 vCPUs (AMD EPYC).", "r²SCAN single point with band energies (10 atoms, 200 k-points, bands at 123 k-points): 11 s on 16 vCPUs (AMD EPYC).", "r²SCAN single point with density of states (10 atoms, 108 k-points, 864-point k-mesh for the density of states): 20 s on 4 vCPUs (AMD EPYC).", "r²SCAN+SOC single point with density of states (10 atoms, 108 k-points, 864-point k-mesh for the density of states): 27 s on 16 vCPUs (AMD EPYC).", "Together these used 18 vCPU-minutes."]}}